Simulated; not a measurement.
{"material": "HfO2 with Nd on 6.25% of the cation sites and compensating vacancies on 1.56% of the O sites, as a (111) film at -2% biaxial strain", "wanted": "its permittivity, stiffness and piezoelectric constants", "series": ["HfO2 with 2 X on cation sites and 1 anion vacancy, in a cell of 32 formula units, as a (111) film at -2% strain: the element X changes", "Fluorite oxides with 2 Nd on cation sites and 1 anion vacancy, in a cell of 32 formula units, as a (111) film at -2% strain: the host changes", "HfO2 with 2 Nd on cation sites and 1 anion vacancy, in a cell of 32 formula units, as a (111) film: the strain changes"], "method": "Plane-wave PAW DFT in our DFT code, at 0 K, in a neutral periodic cell of 32 formula units, Hf30Nd2O63, with a smooth cutoff centred at 570 eV (510 in HSE06). Structures were searched with the learned potential PET-MAD, and relaxed on the forces of r²SCAN+rVV10. The cations are in one fixed quasi-random arrangement. Vacancies and guest anions are on the lowest sites that a search of each stress-free phase found. The search for the tetragonal phase leans against forms in which Hf and Zr lose their eighth bond, so such a form can lie lower. The film is a bulk cell with no surfaces, whose plane is held at this strain from the same composition's stress-free polar phase (positive is tensile). It can stretch and shear out of that plane. The other phases are clamped to that plane, each in the lowest of the orientations that fit it best. One that wasn't found may last in an orientation that fits less well. The 4f shell of Nd is held in the core. Values in r²SCAN, PBEsol and LDA are each relaxed again in that functional, on its own lattice. Gaps are between the last filled and the first empty level on four k-points that include Γ, after a search for lower electronic states, and HSE06's are on the r²SCAN+rVV10 structures. Optical permittivities and Born charges are by perturbation theory, on k-points that our DFT code refines. The ions' harmonic response, the stiffness and the Berry phases are by finite differences on the k-point (¼, ¼, ¼).", "definitions": "Permittivities are relative and at fixed strain, stiffnesses are at fixed field, and piezoelectric constants are the proper ones. All are those of one domain, with no part from moving walls, hopping defects or a change of phase. Axes 1, 2 and 3 are x, y and z, which lie along or near each cell's a, b and c. In the polar phase a is the long axis, and c points along the polarisation as counted from the fluorite structure. The tetragonal phase has a cell like the fluorite's, and its fourfold axis is that of its largest shift, which is usually a. d33f is along the normal of the film, with the plane across it clamped. A mean is a third of the trace. Stiffnesses are the slopes of the stress in the strained state, and C13 is that of σ3. The effective polar frequency is that at which one vibration with all the Born charges' strength would give the ions' part of the permittivity. The shifts are means along axis 3, for a field or a strain along it, and linearity is tested only there. Coordinations are Hoppe's effective ones.", "known_errors": ["Mean errors of r²SCAN+rVV10 against measurements at room temperature, with marks that were set beforehand: monoclinic and polar fluorites' static permittivity, 17% on 4 values (mark 25%); bulk yttria-stabilised zirconia's static permittivity, 21% on 4 values (mark 20%) and 44% on 1 change with doping, which misses; doped tetragonal and cubic films' static permittivity, 41% on 6 values (mark 25%), which misses; yttria-stabilised zirconia's optical permittivity, 9% on 1 value (mark 10%).", "For HfO2 and its alloys alone, the sizes were off by these amounts: static permittivity −31 to +145% (8 values).", "For ZrO2 and its alloys alone, the sizes were off by these amounts: static permittivity −11 to +27% (6 values); optical permittivity +9% (1 value).", "Laboratories differ by up to about half on these permittivities. Stiffnesses, piezoelectric constants, strained films and uncompensated vacancies weren't checked against measurements.", "Against denser k-meshes, in one or two doped cells, the semilocal permittivities, stiffnesses and e33 moved by 0.2% at most, and the shears' e by under 2%, but the one k-point splits tetragonal HfO2's two equal principal values by up to 6%.", "In 16 polar cells VASP, along our DFT code's patterns of shifts, differed on average by 2.9% in the ions' part of ε33, 3.7% in e33 and 0.6% in C33.", "In 3 doped hafnias, the standard deviation between two or three quasi-random arrangements was 0 to 2% in the monoclinic phase's mean static permittivity, 1 to 5% in the polar one's, 18 to 39% in the tetragonal one's and 7 to 43% in e33.", "In 5 doped zirconias, the standard deviation between two or three quasi-random arrangements was 0 to 1% in the monoclinic phase's mean static permittivity, 1 to 10% in the polar one's, 2 to 7% in the tetragonal one's and 3 to 32% in e33."], "doubts": ["Some of these results are doubtful; see the notes after them."], "phases": {"polar orthorhombic (Pca2₁)": {"mean_static_permittivity": {"r²SCAN+rVV10": 21.0, "r²SCAN": 21.6, "PBEsol": 22.4, "LDA": 21.5}, "static_permittivity_normal_to_the_film": {"r²SCAN+rVV10": 22.9, "r²SCAN": 23.6, "PBEsol": 24.4, "LDA": 23.3}, "static_permittivity_11_22_33": {"r²SCAN+rVV10": [18.7, 21.8, 22.7], "r²SCAN": [19.0, 22.6, 23.2], "PBEsol": [19.7, 23.7, 23.8], "LDA": [18.9, 22.6, 22.9]}, "mean_optical_permittivity": {"r²SCAN+rVV10": 4.7, "r²SCAN": 4.67, "PBEsol": 5.09, "LDA": 5.12}, "e33_C_per_m2": {"r²SCAN+rVV10": -1.58, "r²SCAN": -1.33, "PBEsol": -1.45, "LDA": -1.7}, "e31_C_per_m2": {"r²SCAN+rVV10": -1.09, "r²SCAN": -1.26, "PBEsol": -1.02, "LDA": -0.81}, "e32_C_per_m2": {"r²SCAN+rVV10": -1.56, "r²SCAN": -1.47, "PBEsol": -1.45, "LDA": -1.49}, "e15_C_per_m2": {"r²SCAN+rVV10": -0.06, "r²SCAN": -0.09, "PBEsol": 0.0, "LDA": 0.09}, "e24_C_per_m2": {"r²SCAN+rVV10": 0.65, "r²SCAN": 0.65, "PBEsol": 0.71, "LDA": 0.74}, "d33f_pm_per_V": {"r²SCAN+rVV10": -4.35, "r²SCAN": -4.41, "PBEsol": -3.87, "LDA": -3.49}, "C11_C22_C33_GPa": {"r²SCAN+rVV10": [415, 403, 399], "r²SCAN": [396, 405, 405], "PBEsol": [395, 390, 386], "LDA": [429, 409, 398]}, "C23_C13_C12_GPa": {"r²SCAN+rVV10": [139, 138, 172], "r²SCAN": [140, 130, 162], "PBEsol": [138, 136, 166], "LDA": [146, 152, 185]}, "C44_C55_C66_GPa": {"r²SCAN+rVV10": [91, 86, 124], "r²SCAN": [89, 81, 119], "PBEsol": [84, 79, 115], "LDA": [88, 86, 124]}, "gap_eV": {"r²SCAN+rVV10": 4.14, "r²SCAN": 4.24, "PBEsol": 3.73, "LDA": 3.68, "HSE06": 5.27}, "lattice_constants_A": {"r²SCAN+rVV10": [5.211, 5.016, 5.071], "r²SCAN": [5.227, 5.03, 5.088], "PBEsol": [5.206, 5.018, 5.071], "LDA": [5.159, 4.977, 5.026]}, "what_explains_them_in_r²SCAN+rVV10": {"angles_deg": [88.1, 88.4, 88.5], "volume_per_cation_site_A3": 33.09, "density_g_per_cm3": 10.431, "by_element": {"Nd": {"coordination": 6.8, "bond_A": 2.352, "bader_charge_e": 2.21, "mean_born_charge_e": 4.17, "shift_against_O_pm_per_MV_per_cm": 0.85, "shift_against_O_pm_per_percent_of_strain": -1.99}, "Hf": {"coordination": 6.6, "bond_A": 2.114, "bader_charge_e": 2.72, "mean_born_charge_e": 5.17, "shift_against_O_pm_per_MV_per_cm": 0.75, "shift_against_O_pm_per_percent_of_strain": -1.11}, "O": {"coordination": 3.3, "bond_A": 2.119, "bader_charge_e": -1.37, "mean_born_charge_e": -2.6}}, "mean_stress_in_the_plane_GPa": -7.5, "anions'_mean_polar_shift_A": 0.275, "vacancies'_and_guest_anions'_sites": [{"what": "anion vacancy", "bonded_sites": ["Hf", "Hf", "Nd"], "nearest_dopant_A": 2.0}], "effective_polar_frequency_per_cm": 307, "ions'_part_of_the_permittivity_33": {"linear": 18.0, "between fields of ±1 MV/cm": 18.0}, "with_the_ions_clamped": {"e33_C_per_m2": 0.59, "C33_GPa": 467}, "ions'_part_of_e33_C_per_m2": {"linear": -2.17, "between strains of ±0.5%": -2.18}}}, "tetragonal (P4₂/nmc)": {"orientation": "It has its fourfold axis at about 55° to the film's normal.", "mean_static_permittivity": {"r²SCAN+rVV10": 37.1, "r²SCAN": 40.6, "PBEsol": 31.5, "LDA": 30.5}, "static_permittivity_normal_to_the_film": {"r²SCAN+rVV10": 54.8, "r²SCAN": 55.6, "PBEsol": 37.3, "LDA": 36.8}, "static_permittivity's_principal_values": {"r²SCAN+rVV10": [23.7, 25.6, 61.9], "r²SCAN": [23.6, 31.5, 66.7], "PBEsol": [26.0, 28.0, 40.3], "LDA": [25.3, 26.4, 39.8]}, "mean_optical_permittivity": {"r²SCAN+rVV10": 4.72, "r²SCAN": 4.7, "PBEsol": 5.13, "LDA": 5.16}, "gap_eV": {"r²SCAN+rVV10": 4.67, "r²SCAN": 4.87, "PBEsol": 4.23, "LDA": 4.2, "HSE06": 5.84}, "lattice_constants_A": {"r²SCAN+rVV10": [5.151, 5.076, 5.089], "r²SCAN": [5.174, 5.09, 5.101], "PBEsol": [5.149, 5.075, 5.084], "LDA": [5.099, 5.044, 5.03]}, "share_of_Hf_and_Zr_with_eight_bonds_of_those_that_vacancies_allow": {"r²SCAN+rVV10": 0.38, "r²SCAN": 0.53, "PBEsol": 0.38, "LDA": 0.5}, "what_explains_them_in_r²SCAN+rVV10": {"angles_deg": [87.3, 88.8, 88.5], "volume_per_cation_site_A3": 33.22, "density_g_per_cm3": 10.391, "by_element": {"Nd": {"coordination": 7.7, "bond_A": 2.398, "bader_charge_e": 2.21, "mean_born_charge_e": 4.12, "shift_against_O_pm_per_MV_per_cm": 1.39}, "Hf": {"coordination": 6.7, "bond_A": 2.131, "bader_charge_e": 2.73, "mean_born_charge_e": 5.22, "shift_against_O_pm_per_MV_per_cm": 1.94}, "O": {"coordination": 3.4, "bond_A": 2.139, "bader_charge_e": -1.37, "mean_born_charge_e": -2.62}}, "mean_stress_in_the_plane_GPa": -3.4, "anions'_mean_tetragonal_shift_along_a_b_c_A": [0.21, 0.0, 0.1], "vacancies'_and_guest_anions'_sites": [{"what": "anion vacancy", "bonded_sites": ["Hf", "Hf", "Hf", "Hf"], "nearest_dopant_A": 4.2}], "effective_polar_frequency_per_cm": 218, "ions'_part_of_the_permittivity_33": {"linear": 35.0, "between fields of ±1 MV/cm": 44.6}}}, "monoclinic (P2₁/c)": {"not_found": "It relaxed to a structure nearer to the tetragonal phase. It ended 0.35 Å rms from the pure tetragonal phase, with 0 atoms over 0.7 Å from its sites, and 49% of the way to the monoclinic phase."}}, "changes": {"from": "HfO2 with Nd on 6.25% of the cation sites and compensating vacancies on 1.56% of the O sites, as a (111) film at 0% biaxial strain", "the polar phase's static permittivity normal to the film": {"r²SCAN+rVV10": 1.3, "r²SCAN": 1.3, "PBEsol": 1.5, "LDA": 1.6, "methods_agree_on_the_sign": "yes"}, "the polar phase's e33, in C/m²": {"r²SCAN+rVV10": -0.14, "r²SCAN": -0.01, "PBEsol": -0.09, "LDA": -0.19, "methods_agree_on_the_sign": "too close to tell"}, "the polar phase's d33 with its plane clamped, in pm/V": {"r²SCAN+rVV10": -1.7, "r²SCAN": -1.51, "PBEsol": -1.43, "LDA": -1.44, "methods_agree_on_the_sign": "yes"}, "the tetragonal phase's static permittivity normal to the film, with its fourfold axis at about 55° to the film's normal": {"r²SCAN+rVV10": 19.8, "r²SCAN": 16.4, "PBEsol": 0.0, "LDA": 7.5, "methods_agree_on_the_sign": "too close to tell", "note": "In at least one method the other case's tetragonal cell is far from its pure phase."}}, "r²SCAN+rVV10_structure_of_the_polar_phase": {"cell_A": [[10.419, 0.149, 0.178], [0.113, 10.029, 0.178], [0.113, 0.149, 10.139]], "fractional_positions": {"Nd": "0.9959 0.0009 0.9951; 0.7490 0.5027 0.7552", "Hf": "0.9844 0.9907 0.4998; 0.0207 0.7528 0.7487; 0.0205 0.7564 0.2502; 0.9873 0.4902 0.9994; 0.9807 0.4893 0.4962; 0.0084 0.2558 0.7475; 0.0193 0.2620 0.2540; 0.7659 0.9825 0.7468; 0.7680 0.9934 0.2550; 0.7399 0.7693 0.0207; 0.7358 0.7610 0.4946; 0.7661 0.4904 0.2480; 0.7321 0.2546 0.0029; 0.7322 0.2571 0.5006; 0.4872 0.9938 0.9988; 0.4823 0.9961 0.4960; 0.5085 0.7716 0.7412; 0.5174 0.7595 0.2534; 0.4956 0.4937 0.0073; 0.4847 0.4890 0.5022; 0.5129 0.2538 0.7523; 0.5170 0.2578 0.2528; 0.2607 0.9884 0.7491; 0.2666 0.9892 0.2471; 0.2385 0.7541 0.9993; 0.2334 0.7572 0.4975; 0.2504 0.4781 0.7396; 0.2694 0.4894 0.2501; 0.2368 0.2646 0.0022; 0.2320 0.2544 0.4963", "O": "0.8614 0.8369 0.8703; 0.8846 0.8456 0.6236; 0.8732 0.8547 0.3765; 0.8769 0.8446 0.1340; 0.9462 0.5839 0.8171; 0.8222 0.5931 0.5539; 0.9365 0.5841 0.3081; 0.8110 0.5832 0.0510; 0.8711 0.3383 0.8805; 0.8777 0.3492 0.6211; 0.8668 0.3553 0.3760; 0.8848 0.3569 0.1284; 0.9285 0.0797 0.7882; 0.8091 0.0796 0.5599; 0.9353 0.0896 0.3168; 0.8085 0.0898 0.0791; 0.6201 0.8698 0.8763; 0.6308 0.8917 0.6260; 0.6171 0.8948 0.3763; 0.6316 0.9027 0.1301; 0.5753 0.6540 0.5768; 0.6897 0.6646 0.3177; 0.5760 0.6578 0.0845; 0.6067 0.3681 0.8856; 0.6221 0.3839 0.6229; 0.6195 0.3970 0.3738; 0.6349 0.3929 0.1279; 0.6757 0.1409 0.8285; 0.5631 0.1548 0.5719; 0.6817 0.1606 0.3244; 0.5607 0.1579 0.0759; 0.3698 0.8530 0.8722; 0.3782 0.8549 0.6185; 0.3675 0.8546 0.3730; 0.3900 0.8543 0.1217; 0.5321 0.6007 0.8350; 0.3265 0.5933 0.5810; 0.4344 0.5900 0.3242; 0.3277 0.5902 0.0714; 0.3660 0.3757 0.8714; 0.3759 0.3481 0.6243; 0.3707 0.3552 0.3769; 0.3836 0.3504 0.1256; 0.4259 0.0870 0.8187; 0.3137 0.0880 0.5709; 0.4317 0.0891 0.3194; 0.3168 0.0872 0.0664; 0.1265 0.8763 0.8638; 0.1330 0.8922 0.6201; 0.1178 0.8931 0.3733; 0.1452 0.8829 0.1296; 0.2042 0.6491 0.8223; 0.0735 0.6505 0.5721; 0.1859 0.6565 0.3234; 0.0665 0.6603 0.0655; 0.1145 0.3862 0.8729; 0.1264 0.3880 0.6218; 0.1202 0.3948 0.3732; 0.1384 0.4058 0.1240; 0.1731 0.1497 0.8303; 0.0637 0.1591 0.5635; 0.1875 0.1590 0.3217; 0.0768 0.1776 0.0828"}}, "notes_on_the_results": {"doubts": ["In every method the tetragonal cell has distorted with the cell's own period, and only 38 to 53% of the Hf and Zr that could have eight bonds keep them. That can halve its permittivity.", "The tetragonal phase's ions don't respond linearly to fields of ±1 MV/cm in r²SCAN+rVV10, so its linear values may hold only for much smaller ones."]}, "run_times": ["one phase's search with PET-MAD, and its r²SCAN+rVV10 relaxations in our DFT code, 3 runs (95 atoms): 1,102 to 1,686 s each on 4 vCPUs (AMD EPYC).", "one phase's search with PET-MAD, and its r²SCAN+rVV10 relaxations in our DFT code, 3 runs (95 atoms): 1,264 to 2,782 s each on 8 vCPUs (AMD EPYC, Intel Xeon).", "one phase's r²SCAN+rVV10 relaxations in our DFT code as a clamped film, with starts and steps from PET-MAD, 3 runs (95 atoms): 175 to 903 s each on 8 vCPUs (AMD EPYC, Intel Xeon).", "r²SCAN+rVV10 relaxations and responses to fields and strains, for 2 phases, in our DFT code (95 atoms): 3,422 s on 16 vCPUs (AMD EPYC).", "the phases relaxed again in r²SCAN, in our DFT code, with steps from PET-MAD (95 atoms): 537 s on 8 vCPUs (Intel Xeon).", "r²SCAN relaxations and responses to fields and strains, for 2 phases, in our DFT code (95 atoms): 1,603 s on 16 vCPUs (AMD EPYC).", "the phases relaxed again in PBEsol, in our DFT code, with steps from PET-MAD (95 atoms): 249 s on 8 vCPUs (Intel Xeon).", "PBEsol relaxations and responses to fields and strains, for 2 phases, in our DFT code (95 atoms): 1,886 s on 16 vCPUs (Intel Xeon).", "the phases relaxed again in LDA, in our DFT code, with steps from PET-MAD (95 atoms): 517 s on 8 vCPUs (Intel Xeon).", "LDA relaxations and responses to fields and strains, for 2 phases, in our DFT code (95 atoms): 1,343 s on 16 vCPUs (Intel Xeon).", "HSE06 single points in our DFT code, with a search for lower electronic states (95 atoms): 24 s on one H100."]}